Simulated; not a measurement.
{"formula": "Hf6Pd7Al16", "space_group": "Fm-3m", "property": "plasma frequency and Fermi velocity", "method": {"name": "r²SCAN", "program": "The DFT code and BoltzTraP2 26.3.1", "known_error": "In our tests on 28 metals, its plasma frequencies missed the measured ones by 13% in the median and were mostly too high, most of all in the magnets Fe and FeSn, at 1.7 and 2.6 times the measured."}, "notes": ["BoltzTraP2 interpolated the bands from 56 irreducible k-points. The sums over the Fermi surface are at 300 K, without spin–orbit coupling. The plasma frequency is Drude's, unscreened. All electrons are taken to have one mean free path λ, which isn't calculated. Correlations that make electrons heavier are left out."], "values": {"plasma_frequency_eV": 2.84, "rms_fermi_velocity_1e5_m_per_s": 4.85, "resistivity_times_mean_free_path_1e-16_ohm_m2": 32.5}, "structure": {"cell": {"a": 12.313}, "sites": [["Hf", "24e", 0.3171, 0, 0], ["Pd", "4a", 0, 0, 0], ["Pd", "24d", 0, 0.25, 0.25], ["Al", "32f", 0.1202, 0.1202, 0.1202], ["Al", "32f", 0.3341, 0.3341, 0.3341]], "relaxed_in": "r²SCAN", "starting_structure": "a calculated one from the Materials Project"}, "ground_state": {"method": "r²SCAN", "program": "dft", "energy_above_hull_meV_per_atom": 0, "magnetic_order": "none"}, "notes_on_the_results": {"notes": ["On their own k-mesh, these sums have 0.21 states per eV and atom at the Fermi level."]}, "run_times": {"this_property": ["r²SCAN single point with band energies, 5 runs (29 atoms, 5×5×5 k-mesh): from 10 s (bands at 16 k-points) to 65 s (bands at 320 k-points) on 16 vCPUs (AMD EPYC), summing to 2.9 min.", "BoltzTraP2, band interpolation and Boltzmann transport, 3 runs (29 atoms, 8 bands): from 5 s (16 irreducible k-points) to 6 s (29 irreducible k-points) on 4 vCPUs (AMD EPYC), summing to 16 s.", "Together these used 48 vCPU-minutes."]}}